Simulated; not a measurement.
{"formula": "MoS2", "space_group": "P6_3/mmc", "property": "point defect", "of": {"defect": "Ta on Mo's site"}, "method": {"name": "HSE06 supercell at one k-point, with the atoms relaxed from where r²SCAN+rVV10 left them after a search in PBEsol, and corrected for its size, with r²SCAN+rVV10's changes of energy in a larger supercell of 114 atoms", "program": "VASP 6.6.1, with our DFT code for the band gap and the permittivities, and pydefect 0.10.1 for the correction", "known_error": "Only two deep acceptors' levels were checked, which were 0.06 and 0.13 eV deeper than measured; those tests had no larger supercell and no relaxation in the hybrid."}, "notes": ["Charges from +1 to −1 were calculated, in a supercell of 54 atoms whose images lie 9.5 Å apart. There, at one mean-value k-point, away from Γ, VASP relaxed nine defect structures with PBEsol, and then, with r²SCAN+rVV10, the best at each charge that the defect held. A relaxation stops, often at its first step in the second functional, once it is predicted to gain under 4 meV more in the first or 8 meV in the second, and that gain is counted. One that runs out of steps may have up to 50 meV left. The size correction (after Kumagai and Oba) uses a static permittivity of 5.8 to 14.8 by axis.", "Where Ta has a partly filled d or f shell, its levels are less sure, since its starting structures and spins are r²SCAN's, and a hybrid too can misplace such a shell.", "Only the nearest neighbours are listed, so longer bonds may be left out."], "caution": "Some of these results are doubtful; see the notes after them.", "structure": {"cell": {"a": 3.173, "c": 12.435}, "sites": [["Mo", "2c", "1/3", "2/3", 0.25], ["S", "4f", "1/3", "2/3", 0.6249]], "relaxed_in": "r²SCAN+rVV10", "starting_structure": "a measured one from the Crystallography Open Database"}, "values": {"host_band_gap_eV": 1.45, "stable_charges": [0, -1], "transition_levels": [{"charges": "0/-1", "above_valence_band_eV": null, "below_conduction_band_eV": null}]}, "ground_state": {"method": "r²SCAN+rVV10", "program": "our DFT code", "energy_above_hull_meV_per_atom": 0, "magnetic_order": "none"}, "notes_on_the_results": {"notes": ["VASP then relaxed the perfect cell and three of the defect's structures in HSE06, on the same lattice but without dispersion forces. The perfect cell's atoms moved by up to 0.02 Å, which gained 0.19 eV, and the defect's structures were given the same moves beforehand. The valence-band top is the perfect cell's highest level, moved by r²SCAN's step from its k-point to the true top. The gap of 1.45 eV is HSE06's by our DFT code on r²SCAN's structure, less the 0.02 eV by which relaxing narrowed it at the cell's k-point.", "A carrier is widely spread in the hybrid. In so small a cell its exchange with itself and the size correction then make its level too deep, so that isn't settled. In our tests such acceptors came out 0.15 to 0.35 eV deeper than measured.", "With r²SCAN+rVV10, VASP also relaxed the states that are stable or nearly so in a larger supercell, of 114 atoms whose images lie 13.8 Å apart, and corrected them likewise. That changed their energies by −0.05 eV at 0 and −0.06 eV at −1. HSE06 wasn't run in that cell, and its energies at those charges are given the same changes.", "As the Fermi level rises through the gap, the defect's charge goes from 0 to −1. (0/−1) isn't settled, and came out 0.18 eV above the valence-band top and 1.28 eV below the conduction-band bottom. No positive state was found to be stable in the gap (though the crossing (+1/0) lies only 0.17 eV inside the valence band).", "Counting from the valence-band top, the study from r²SCAN+rVV10's energies, in HSE06's gap of 1.47 eV on r²SCAN's structure, has (0/−1) shallow, about 0.086 eV from the valence-band top by a hydrogen-like model.", "At a charge of 0, with one unpaired electron and 69% of the atoms' spin on seven Mo, it has 6 S at 2.42 Å, where Mo had 6 S at 2.39 Å. At a charge of −1, it has 6 S at 2.43 Å, where Mo had 6 S at 2.39 Å.", "The defect's own relaxation in HSE06 gained 0.00 eV at +1, 0.00 eV at 0 and 0.00 eV at −1. At a charge of 0 a carrier has a wide orbital, which in so small a cell gains up to 0.13 eV too much by exchange with itself, so it may be bound that much less.", "The following capture's numbers are only for information, and aren't settled, since its level isn't. At a charge of 0 the defect can capture an electron from the conduction-band bottom, which frees 1.28 eV. The atoms then move, by 0.6 amu^½ Å in mass-weighted distance, and give 0.01 eV to phonons, so the emission peaks at 1.27 eV. They relax too little within the cell for the phonons' energy to be told from noise, but by a classical estimate the band is 0.05 eV wide at half its height at 300 K. The two states' parabolas cross 38.8 eV up, which is the classical barrier to capture without light. Any error in HSE06's gap passes into these energies.", "The remaining notes are on the crystal's structure and ground state.", "At its size, the gap in r²SCAN+rVV10 is typically 20 to 40% too narrow, by our tests, and can be under half the real one."]}, "run_times": {"this_property": ["Our DFT code, r²SCAN single point, 2 runs (6 atoms): 4 s (98 k-points) and 9 s (432 k-points) on 4 vCPUs (Intel Xeon).", "Our DFT code, r²SCAN single point with band energies, 4 runs (6 atoms): from 7 s (98 k-points, bands at 8 k-points) to 11 s (98 k-points, bands at 79 k-points) on 4 vCPUs (Intel Xeon), summing to 34 s.", "Our DFT code, HSE06 single point with band energies (6 atoms, 243 k-points, bands at 4 k-points): 47 s on 16 vCPUs (Intel Xeon).", "Our DFT code, r²SCAN DFPT Γ-point phonons, permittivity and Born charges with their ground state (6 atoms, 243 k-points, 243-point k-mesh for the density and further k-points of its own for the field's response): 12 s on 16 vCPUs (Intel Xeon).", "pydefect, finite-size charge corrections, 14 runs: 2 to 3 s each on 4 vCPUs, summing to 32 s.", "Its runs, timed or not, include those on the perfect crystal, and the semilocal search for the defect's structures."]}}